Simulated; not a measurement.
{"formula": "Na2Sn(OH)6", "space_group": "R-3", "property": "one free layer's structure and bands, and the energy to peel it off the crystal", "method": {"name": "r²SCAN+rVV10, with HSE06 for the gap that is marked so", "program": "dft", "known_error": "In our tests its exfoliation energies lay within the wide scatter of measurements for three crystals and 35% under the one measurement for a fourth, the gaps of 11 monolayers were on average a fifth narrower than tunnelling spectra give on a substrate (which itself narrows them), and the ionisation energies of three dichalcogenides were within 0.15 eV of the usual values on a substrate, so that with the narrow gaps their affinities came out 0.4 to 0.6 eV too large, while wide-gap BN's ionisation energy was 1.5 eV too small. Those tests were all without HSE06."}, "notes": ["Here k is in the reciprocal vectors of the layer's cell.", "The layer's other figures leave out spin–orbit coupling.", "The shortest contact between the crystal's layers is H–H.", "The layer was relaxed with about 14 Å of vacuum between its images, keeping its symmetry, and wasn't tested for distortions or unstable vibrations. Its cell is converged to about 0.3% by its stress, with any steps made between relaxations in fixed cells.", "The space group and the ground state are the bulk crystal's, as are the sizes of the errors in the later notes, though their warnings about the method hold for the layer too.", "The remaining notes are on the crystal's structure and ground state.", "A real form can lie above another if it is made at high pressure or temperature. DFT can also misrank two forms, as r²SCAN puts rutile above anatase, and hcp Co above bcc.", "The gap in r²SCAN+rVV10 is typically 20 to 30% too narrow, by our tests."], "caution": "Some of these results are doubtful; see the notes after them.", "structure": {"free_layer": {"layer_group_in_its_standard_setting": "p-3", "cell": {"a": 5.821, "b": 5.821, "gamma": 120.0}, "columns": ["element", "x", "y", "height_Å"], "atoms": [["Na", 0.6667, 0.3333, -0.391], ["Na", 0.3333, 0.6667, 0.391], ["Sn", 0.0, 0.0, 0.0], ["O", 0.0334, 0.3116, -1.134], ["O", 0.2782, 0.9666, -1.134], ["O", 0.6884, 0.7218, -1.134], ["O", 0.3116, 0.2782, 1.134], ["O", 0.7218, 0.0334, 1.134], ["O", 0.9666, 0.6884, 1.134], ["H", 0.1563, 0.3428, -1.848], ["H", 0.1865, 0.8437, -1.848], ["H", 0.6572, 0.8135, -1.848], ["H", 0.3428, 0.1865, 1.848], ["H", 0.8135, 0.1563, 1.848], ["H", 0.8437, 0.6572, 1.848]], "relaxed_in": "r²SCAN+rVV10"}, "bulk_crystal": {"cell": {"a": 5.875, "c": 13.922}, "sites": [["Na", "6c", 0, 0, 0.333], ["Sn", "3a", 0, 0, 0], ["O", "18f", 0.0017, 0.296, 0.0813], ["H", "18f", 0.039, 0.2787, 0.1476]], "relaxed_in": "r²SCAN+rVV10", "starting_structure": "a measured one from the Crystallography Open Database"}}, "values": {"exfoliation_energy_meV_per_Å2": 30.6, "exfoliation_energy_meV_per_atom": 61, "exfoliation_energy_without_relaxing_the_layer_meV_per_Å2": 39.6, "layer_band_gap_eV": 4.73, "layer_gap_is_direct": null, "layer_least_direct_gap_eV": 4.76, "layer_least_direct_gap_at": "Γ", "layer_band_gap_hse06_eV": 5.66, "layer_band_gap_with_spin_orbit_eV": 4.73, "layer_ionisation_energy_eV": 6.3, "layer_electron_affinity_eV": 1.56, "layer_magnetic_order": "none", "layer_thickness_between_outermost_nuclei_Å": 3.7, "layer_strain_when_freed_percent": -0.9, "layer_spacing_in_the_crystal_Å": 4.64, "shortest_contact_between_layers_Å": 2.13}, "ground_state": {"method": "r²SCAN+rVV10", "program": "dft", "energy_above_hull_meV_per_atom": 8, "magnetic_order": "none"}, "notes_on_the_results": {"notes": ["The layer changes its shape when it's freed, with atoms moving by up to 0.6 Å.", "In our tests on Mg(OH)₂ and LiOH, two hydroxides whose layers, like these, form no hydrogen bonds, r²SCAN+rVV10 gave about twice the RPA's exfoliation energy.", "The layer's gap comes out indirect, with its valence top at a point near k = (0.13, 0.08) and its conduction bottom at Γ, but by under 0.1 eV, too little for the method to settle.", "In HSE06, by the DFT code, at the same positions and without spin–orbit coupling, the layer's gap is 5.66 eV, direct or nearly so. The crystal's gap in HSE06 is 5.45 eV.", "In the DFT code's r²SCAN+rVV10, the layer's gap is 4.73 eV with spin–orbit coupling and 4.73 eV without.", "The remaining notes are on the crystal's structure and ground state.", "The crystal lies 8 meV per atom above another structure of this formula, one from OQMD in space group P-3."]}, "run_times": {"this_property": ["r²SCAN+rVV10 single point, 5 runs (15 atoms): from 8 s (12 k-points, cell with vacuum) to 11 s (96 k-points) on 4 vCPUs (AMD EPYC), summing to 48 s.", "r²SCAN+rVV10 relaxation in a fixed cell, 3 runs (15 atoms, 16 k-points, cell with vacuum): from 7 s (5 steps) to 10 s (8 steps) on 16 vCPUs (AMD EPYC), summing to 25 s.", "r²SCAN+rVV10 single point with band energies, 6 runs (15 atoms, 16 k-points, cell with vacuum): from 7 s (bands at 33 k-points) to 11 s (bands at 36 k-points) on 16 vCPUs (AMD EPYC), summing to 53 s.", "HSE06 single point with band energies, 2 runs (15 atoms, bands at 1 k-point): 11 s (50 k-points) and 17 s (16 k-points, cell with vacuum) on 16 vCPUs (AMD EPYC).", "r²SCAN+rVV10+SOC single point with band energies (15 atoms, 12 k-points, bands at 10 k-points, cell with vacuum): 14 s on 16 vCPUs (AMD EPYC).", "Together these used 35 vCPU-minutes."]}}